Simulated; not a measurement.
{"formula": "Ti3C2Bi", "space_group": "P6_3/mmc", "property": "optical response and colour of a metal", "method": {"name": "r²SCAN", "program": "dft", "known_error": "In our tests on 21 metals, its reflectance near 633 nm missed the measured one by 4 percentage points in the median, but by 19 to 28 in copper, TiN and AuAl₂, and in an earlier test by 38 in VN."}, "notes": ["The spectrum is that of independent particles, without local fields or spin–orbit coupling. The free electrons' damping isn't calculated, but taken as 0.1 eV. The transitions between bands are smeared by 0.1 eV, and their lifetimes, which would smooth peaks and dips, are left out.", "A reflectance is a flat surface's at normal incidence, and the colour is that of its mirror reflection in daylight. They and ε are means over polarisations. The film is free-standing and has that mean ε, and the sunlight is AM1.5G. The sphere is far smaller than the wavelength, and a value for a range is a mean over photon energy. The dip is the lowest clear local minimum from 390 to 750 nm, and its place is only rough.", "The lowest plasmon is taken as the first energy at which ε₁ rises through zero with an ε₂ under 2, or under 5 if that zero is sharp. The strongest peak of energy loss can lie far higher. Over 8 eV ε₁ often grazes zero, so the plasmon can be many eV wide, and another zero could have counted. Its energy hasn't been tested against measurement."], "structure": {"cell": {"a": 3.213, "c": 18.698}, "sites": [["Ti", "2a", 0, 0, 0], ["Ti", "4f", "1/3", "2/3", 0.1207], ["C", "4f", "1/3", "2/3", 0.5683], ["Bi", "2b", 0, 0, 0.25]], "relaxed_in": "r²SCAN", "starting_structure": "a calculated one from the Open Quantum Materials Database"}, "values": {"unscreened_plasma_energy_of_free_electrons_eV": 4.91, "least_unscreened_plasma_energy_over_polarisations_eV": 2.72, "polarisation_of_plasmon_and_onset": "across c", "lowest_plasmon_eV": 15.4, "interband_onset_eV": null, "reflectance_percent": {"450 nm": 47, "550 nm": 42, "633 nm": 49, "650 nm": 51}, "permittivity_at_633_nm": {"ε1": -0.91, "ε2": 14}, "dip_in_reflectance": {"wavelength_nm": 520, "reflectance_percent": 41}, "interband_ε2": {"0.5 eV": 56, "0.75 eV": 37, "1 eV": 35, "1.25 eV": 30, "1.5 eV": 19, "2 eV": 13, "3 eV": 15, "5 eV": 11}, "plasmonic_quality_−ε1/ε2_at_633_nm": 0.07, "colour_CIELAB": {"L*": 72, "a*": 6, "b*": -4, "C*": 7}, "sunlight_absorbed_by_an_opaque_piece_percent": 42, "daylight_through_a_10_nm_film_percent": 32, "width_of_hyperbolic_range_eV": 0.0, "absorption_of_a_small_sphere_in_water_um2_per_um3": {"400 to 700 nm": 15, "700 to 1350 nm": 5.9}, "mean_interband_ε2_from_800_to_2500_nm": 34}, "ground_state": {"method": "r²SCAN", "program": "dft", "energy_above_hull_meV_per_atom": 53, "magnetic_order": "none"}, "notes_on_the_results": {"notes": ["The free electrons' plasma energy is 4.91 eV (5.7 across c and 2.7 along c). The plasmon is given for light polarised across c, where the crystal conducts best. That polarisation's ε₁ first rises through zero at 2.04 eV, but with an ε₂ of 14 that is too damped to count as a plasmon. The lowest zero that is sharp, or has little loss, is the plasmon at 15.40 eV.", "Up to 8 eV, the mean ε₂ of the transitions between bands has local peaks of 17 at 2.6 eV and 7.8 at 7.2 eV. For light polarised across c, the ε₂ of the transitions between bands is already over 1 at 0.3 eV, the lowest energy that is looked at, so no onset is given. A clear window, in which it stays under 1 just above the plasmon, is looked for only where the plasmon lies under 5 eV.", "At 633 nm, depending on the polarisation, it reflects 51% across c and 46% along c, a contrast of 5 points.", "Between 0.5 and 5 eV, a small sphere of it in water absorbs with its most prominent peak at 2.18 eV, where its cross-section for each volume is 15 μm² per μm³ and ε is 2.2 + 11i for the polarisation that absorbs most. By 5 eV that cross-section has risen further, to 50. The sphere's plasmon needs ε₁ near −3.5 and a small ε₂.", "From 0.39 eV to 1.16 eV, ε₁ is negative for one polarisation and positive for another, and that is the widest of several such stretches. But to count as hyperbolic it has to be larger in size than ε₂ in both, and no such range is 0.05 eV wide. Within that stretch it comes nearest at 1.00 eV, where ε is −25 + 34i across c and 9.8 + 43i along c."]}, "run_times": {"this_property": ["r²SCAN single point with independent-particle optics (12 atoms, 588 k-points, 144 bands, k·p interpolation between the k-points): 86 s on 4 vCPUs (AMD EPYC)."]}}